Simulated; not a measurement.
{"formula": "KSb2Cl7", "space_group": "P-1", "property": "spin–orbit splittings at the band edges", "method": {"name": "r²SCAN with spin–orbit coupling", "program": "dft", "known_error": "In our tests on 11 semiconductors with no atom heavier than tellurium, r²SCAN's split-off energies were typically 5% under the measured ones (in Carrier and Wei, arXiv:cond-mat/0403409), while its gaps are usually too narrow, and its spin splittings have had only one test against measurement (Sakano et al., arXiv:1205.3005)."}, "notes": ["The bands, and so the gap, were made self-consistent with spin–orbit coupling, with no atom moved.", "The crystal has an inversion, which with time reversal keeps every level twofold, so no band's spins are split.", "Coordinates of k are in the reciprocal axes of the conventional cell.", "The remaining notes are on the crystal's structure and ground state.", "The gap of a halide in r²SCAN+rVV10 is typically 25 to 35% too narrow, by our tests."], "values": {"r²SCAN_gap_without_the_coupling_eV": 3.7, "r²SCAN_gap_with_the_coupling_eV": 3.59, "valence_top_at": "zone-boundary point k = (0.5, 0.5, 0.5)", "conduction_bottom_at": "zone-boundary point k = (0.5, 0, 0)", "valence_spin_splitting_meV": 0, "valence_spin_splitting_coefficient_α_eV_Å": 0, "conduction_spin_splitting_meV": 0, "conduction_spin_splitting_coefficient_α_eV_Å": 0}, "structure": {"cell": {"a": 6.796, "b": 8.86, "c": 10.54, "alpha": 76.22, "beta": 74.95, "gamma": 72.85}, "sites": [["K", "2i", 0.0848, 0.1779, 0.1385], ["Sb", "2i", 0.2937, 0.6424, 0.1537], ["Sb", "2i", 0.4695, 0.2521, 0.5031], ["Cl", "2i", 0.0859, 0.2564, 0.81], ["Cl", "2i", 0.2534, 0.501, 0.9839], ["Cl", "2i", 0.2215, 0.3349, 0.3377], ["Cl", "2i", 0.2585, 0.8524, 0.3291], ["Cl", "2i", 0.2962, 0.9501, 0.6236], ["Cl", "2i", 0.3365, 0.8718, 0.9764], ["Cl", "2i", 0.3231, 0.565, 0.6362]], "relaxed_in": "r²SCAN+rVV10", "starting_structure": "a guess, made by putting other elements into another crystal's structure, and relaxing or resizing it with learned potentials"}, "ground_state": {"method": "r²SCAN+rVV10", "program": "dft", "energy_above_hull_meV_per_atom": 2, "magnetic_order": "none"}, "notes_on_the_results": {"notes": ["Without the coupling, neither edge is a threefold level that lies clear of the other bands, so no split-off energy is given."]}, "run_times": {"this_property": ["r²SCAN single point (20 atoms, 18 k-points): 12 s on 4 vCPUs (AMD EPYC).", "r²SCAN single point (20 atoms, 72 k-points): 22 s on 16 vCPUs (Intel Xeon).", "r²SCAN single point with band energies, 3 runs (20 atoms, 18 k-points): from 9 s (bands at 15 k-points) to 19 s (bands at 59 k-points) on 16 vCPUs (Intel Xeon), summing to 47 s.", "r²SCAN+SOC single point with band energies (20 atoms, 18 k-points, with a search for the band edges over many further k-points): 26 s on 16 vCPUs (Intel Xeon).", "Together these used 26 vCPU-minutes."]}}